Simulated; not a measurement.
{"formula": "LaSeF", "space_group": "P6_3/mmc", "property": "point defect", "of": {"defect": "interstitial Se"}, "method": {"name": "HSE06 supercell at one k-point, with the atoms held where r²SCAN left them after a search in PBEsol, and corrected for its size", "program": "VASP 6.6.1, with our DFT code for the band gap and the permittivities, and pydefect 0.10.1 for the correction", "known_error": "This sort of defect wasn't checked systematically, but donors' levels deeper than 0.1 eV were 0.3 eV from measured ones on average, and anion vacancies' 0.5 eV."}, "notes": ["Charges from +2 to −2 were calculated, in a supercell of 48 atoms whose images lie 11.0 Å apart. There, at one mean-value k-point, away from Γ, VASP relaxed 22 defect structures with PBEsol, and then, with r²SCAN, the best at each charge that the defect held. A relaxation stops, often at its first step in the second functional, once it is predicted to gain under 4 meV more in the first or 8 meV in the second, and that gain is counted. One that runs out of steps may have up to 50 meV left. The size correction (after Kumagai and Oba) uses a static permittivity of 18 to 21 by axis.", "Only its likeliest places were calculated, so a lower one may have been missed. Only the nearest neighbours are listed, so longer bonds may be left out.", "The remaining notes are on the crystal's structure and ground state.", "The gap in r²SCAN is typically 20 to 30% too narrow, by our tests."], "caution": "Some of these results are doubtful; see the notes after them.", "values": {"host_band_gap_eV": 2.63, "stable_charges": [2, 0], "transition_levels": [{"charges": "+2/0", "above_valence_band_eV": 0.57, "below_conduction_band_eV": 2.06}]}, "structure": {"cell": {"a": 4.223, "c": 8.247}, "sites": [["La", "2c", "1/3", "2/3", 0.25], ["Se", "2a", 0, 0, 0], ["F", "2d", "1/3", "2/3", 0.75]], "relaxed_in": "r²SCAN", "starting_structure": "a calculated one from the Materials Project"}, "ground_state": {"method": "r²SCAN", "program": "our DFT code", "energy_above_hull_meV_per_atom": 0, "magnetic_order": "none"}, "notes_on_the_results": {"notes": ["VASP then ran HSE06 on three of the defect's structures and on the perfect cell, with the atoms held. Those are the states that were stable in r²SCAN or might become so, and the hybrid hasn't tested any other charge. The valence-band top is the perfect cell's highest level, moved by r²SCAN's step from its k-point to the true top, and the gap of 2.6 eV is HSE06's by our DFT code.", "As the Fermi level rises through the gap, the defect's charge goes from +2 to 0. (+2/0) lies 0.57 eV above the valence-band top and 2.06 eV below the conduction-band bottom. It takes more than one electron at once (negative U), and there the charge +1 lies 0.10 eV higher. No negative state was found to be stable in the gap.", "Counting from the valence-band top, the study from r²SCAN's energies, in the same gap, has (+2/0) at 0.59 eV.", "At a charge of 0, it has 1 Se at 2.23 Å and 1 F at 2.61 Å, and one Se atom has moved 1.1 Å away from it. At a charge of +2, it has 3 Se at 2.49 to 2.52 Å, 1 F at 2.68 Å and 1 La at 2.87 Å, and one La atom has moved 0.9 Å away from it.", "Much of the conduction-band bottom lies on La, whose 4f levels r²SCAN misplaces, so the defect's levels are less sure than usual.", "HSE06 often makes so wide a gap too narrow, by a few tenths of an eV or, in the widest, by over 2 eV, so levels may lie further from one edge or both than is given, and one just inside the true gap may be missed.", "The remaining notes are on the crystal's structure and ground state.", "Only estimates put some other structures of this formula higher, so one may still be lower. They rest partly on a stored DFT result in our DFT code's r²SCAN+D4, shifted by a fit to the scale of our DFT code's r²SCAN, and partly on structures that a learned potential relaxed, and DFT didn't."]}, "run_times": {"this_property": ["Our DFT code, r²SCAN single point (6 atoms, 108 k-points): 6 s on 4 vCPUs (AMD EPYC).", "Our DFT code, HSE06 single point (6 atoms, 108 k-points): 20 s on 16 vCPUs (AMD EPYC).", "Our DFT code, r²SCAN single point with band energies (6 atoms, 196 k-points, bands at 4 k-points): 6 s on 4 vCPUs (AMD EPYC).", "Our DFT code, r²SCAN DFPT Γ-point phonons, permittivity and Born charges with their ground state (6 atoms, 196 k-points, further k-points of its own for the field's response): 24 s on 16 vCPUs (AMD EPYC).", "pydefect, finite-size charge corrections, 19 runs: 2 to 4 s each on 4 vCPUs, summing to 47 s.", "Its runs, timed or not, include those on the perfect crystal, and the semilocal search for the defect's structures."]}}